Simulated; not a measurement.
{"formula": "Ba2SiSe2S2", "space_group": "P2_1/m", "property": "phonon spectrum", "method": {"name": "harmonic phonons by finite displacements in r²SCAN+rVV10", "program": "The DFT code for the forces and phonopy 4.13 for the interpolation, with our own scripts for the force constants and sums", "known_error": "In our tests of r²SCAN on insulators without moments, the highest optical frequency at Γ, without any longitudinal shift, was typically 1.3% from the measured one (91 crystals) and the entropy at 298 K 1.2% (62), with nine in ten within about 6 and 4%, but one soft polar mode was 30% too low."}, "notes": ["The force constants are from frozen waves at 8 distinct wavevectors, on a superlattice that is at least 13 Å across.", "The LO–TO splitting is from Born charges and ε∞ found by perturbation theory with r²SCAN.", "The optical frequencies at Γ are without the shift of the longitudinal modes.", "The sums over the modes are given whether or not the crystal survives to each temperature, and leave out anharmonicity and thermal expansion.", "An instability between the calculated wavevectors could be missed, as could a weak one to a uniform strain.", "The Debye temperature is that of a Debye spectrum with the same mean frequency, and can lie far from the usual one, which rests on the sound waves.", "The dispersion's lines are in the reciprocal axes of the conventional cell, and run from Γ up to the wave that doubles the primitive cell. A point with * is interpolated, which is least sure for the lowest branches, and can make a real mode imaginary. At ζ = 0 the longitudinal modes have their shift for that direction.", "Wavevectors q are in the reciprocal axes of the conventional cell.", "The remaining notes are on the crystal's structure and ground state.", "The gap in r²SCAN+rVV10 is typically 20 to 30% too narrow, by our tests."], "structure": {"cell": {"a": 6.559, "b": 6.989, "c": 9.113, "beta": 109.89}, "sites": [["Ba", "2e", 0.1688, 0.25, 0.4053], ["Ba", "2e", 0.296, 0.25, 0.9637], ["Si", "2e", 0.6958, 0.25, 0.7797], ["Se", "4f", 0.476, 0.5079, 0.7128], ["S", "2e", 0.8459, 0.25, 0.029], ["S", "2e", 0.9145, 0.25, 0.6542]], "relaxed_in": "r²SCAN+rVV10", "starting_structure": "a calculated one from the Open Quantum Materials Database"}, "values": {"has_imaginary_modes": false, "highest_frequency_cm-1": 550, "optical_frequencies_at_gamma_cm-1": [28, 44, 51, 52, 65, 68, 70, 74, 76, 86, 86, 93, 101, 104, 106, 109, 110, 116, 124, 131, 143, 149, 156, 169, 171, 176, 177, 210, 211, 219, 226, 324, 325, 428, 428, 470, 482, 516, 521], "highest_longitudinal_frequency_at_gamma_cm-1": 550, "frequencies_at_zone_boundary_cm-1": {"q = (1/2, 0, 1/2)": [21, 29, 36, 43, 46, 49, 50, 56, 67, 67, 84, 85, 86, 90, 92, 99, 106, 106, 112, 114, 124, 126, 134, 140, 151, 151, 168, 170, 177, 178, 216, 219, 223, 225, 323, 324, 430, 433, 467, 486, 519, 542], "q = (1/2, 0, 0)": [29, 30, 42, 50, 50, 52, 55, 62, 63, 68, 74, 85, 86, 87, 89, 100, 103, 109, 111, 118, 119, 123, 137, 140, 153, 153, 168, 170, 173, 178, 218, 219, 224, 227, 322, 325, 430, 432, 476, 487, 524, 529], "q = (0, 1/2, 1/2)": [34, 34, 49, 49, 54, 54, 62, 62, 74, 74, 78, 78, 96, 96, 101, 101, 108, 108, 110, 110, 125, 125, 146, 146, 155, 155, 162, 162, 183, 183, 208, 208, 221, 221, 322, 322, 433, 433, 471, 471, 521, 521], "q = (0, 1/2, 0)": [35, 35, 49, 49, 52, 52, 61, 61, 67, 67, 87, 87, 89, 89, 102, 102, 106, 106, 107, 107, 132, 132, 146, 146, 153, 153, 163, 163, 186, 186, 208, 208, 221, 221, 323, 323, 438, 438, 471, 471, 516, 516], "q = (1/2, 1/2, 0)": [35, 35, 53, 53, 58, 58, 66, 66, 71, 71, 82, 82, 91, 91, 98, 98, 110, 110, 111, 111, 128, 128, 143, 143, 152, 152, 162, 162, 183, 183, 217, 217, 220, 220, 322, 322, 439, 439, 471, 471, 522, 522], "q = (0, 0, 1/2)": [35, 37, 40, 42, 45, 52, 55, 58, 59, 69, 75, 76, 83, 86, 93, 94, 100, 108, 110, 111, 126, 130, 137, 139, 158, 159, 168, 172, 173, 176, 210, 212, 222, 228, 324, 325, 425, 431, 471, 489, 523, 534], "q = (1/2, 1/2, 1/2)": [40, 40, 54, 54, 60, 60, 65, 65, 70, 70, 81, 81, 89, 89, 92, 92, 112, 112, 115, 115, 128, 128, 140, 140, 153, 153, 164, 164, 183, 183, 217, 217, 220, 220, 322, 322, 439, 439, 469, 469, 524, 524]}, "dispersion_cm-1": {"(ζ, 0, 0)": {"ζ = 0": [0, 0, 0, 28, 44, 51, 52, 68, 70, 70, 74, 76, 85, 86, 93, 102, 104, 106, 110, 116, 117, 131, 141, 143, 153, 156, 169, 171, 176, 177, 211, 216, 219, 233, 324, 325, 428, 428, 470, 495, 516, 531], "ζ = 1/4*": [17, 28, 32, 37, 44, 52, 59, 61, 70, 71, 72, 80, 85, 86, 90, 102, 103, 108, 108, 117, 117, 133, 136, 142, 152, 155, 169, 170, 175, 177, 214, 219, 220, 230, 323, 325, 429, 430, 473, 491, 520, 531], "ζ = 1/2": [29, 30, 42, 50, 50, 52, 55, 62, 63, 68, 74, 85, 86, 87, 89, 100, 103, 109, 111, 118, 119, 123, 137, 140, 153, 153, 168, 170, 173, 178, 218, 219, 224, 227, 322, 325, 430, 432, 476, 487, 524, 529]}, "(0, ζ, 0)": {"ζ = 0": [0, 0, 0, 44, 51, 52, 65, 67, 68, 70, 74, 76, 85, 87, 93, 101, 106, 109, 110, 116, 121, 124, 132, 143, 149, 156, 171, 176, 177, 180, 210, 211, 219, 226, 324, 325, 428, 448, 470, 482, 516, 521], "ζ = 1/4*": [16, 26, 37, 48, 53, 55, 61, 63, 66, 71, 77, 84, 85, 95, 96, 101, 106, 107, 109, 110, 124, 127, 140, 145, 151, 154, 166, 172, 180, 184, 209, 210, 219, 224, 324, 324, 431, 445, 469, 477, 516, 519], "ζ = 1/2": [35, 35, 49, 49, 52, 52, 61, 61, 67, 67, 87, 87, 89, 89, 102, 102, 106, 106, 107, 107, 132, 132, 146, 146, 153, 153, 163, 163, 186, 186, 208, 208, 221, 221, 323, 323, 438, 438, 471, 471, 516, 516]}, "(0, 0, ζ)": {"ζ = 0": [0, 0, 0, 28, 44, 51, 52, 67, 68, 70, 74, 76, 85, 86, 93, 104, 106, 106, 110, 116, 117, 131, 133, 143, 156, 163, 169, 171, 176, 177, 211, 212, 219, 230, 324, 325, 428, 428, 470, 491, 516, 539], "ζ = 1/4*": [20, 21, 35, 36, 47, 48, 55, 59, 64, 67, 73, 78, 85, 90, 94, 97, 102, 107, 110, 112, 123, 132, 133, 142, 156, 161, 169, 171, 175, 176, 211, 212, 220, 229, 324, 325, 426, 430, 470, 490, 519, 537], "ζ = 1/2": [35, 37, 40, 42, 45, 52, 55, 58, 59, 69, 75, 76, 83, 86, 93, 94, 100, 108, 110, 111, 126, 130, 137, 139, 158, 159, 168, 172, 173, 176, 210, 212, 222, 228, 324, 325, 425, 431, 471, 489, 523, 534]}}, "density_of_states": {"bin_width_cm-1": 40, "percent_of_modes": [5, 21, 22, 13, 10, 10, 0, 0, 5, 0, 5, 4, 3, 3]}, "mean_frequency_cm-1": 176, "mean_frequency_by_element_cm-1": {"Ba": 79, "Si": 386, "Se": 137, "S": 208}, "debye_temperature_of_the_mean_frequency_K": 338, "widest_gap_cm-1": 99, "branch_groups": [{"branches": 30, "range_cm-1": [0, 186], "kinetic_energy_percent": {"Ba": 39, "Se": 35, "S": 22}}, {"branches": 4, "range_cm-1": [208, 234], "kinetic_energy_percent": {"S": 73, "Se": 16}}, {"branches": 2, "range_cm-1": [321, 326], "kinetic_energy_percent": {"S": 60, "Se": 24, "Si": 16}}, {"branches": 2, "range_cm-1": [425, 448], "kinetic_energy_percent": {"Si": 83, "Se": 15}}, {"branches": 2, "range_cm-1": [466, 504], "kinetic_energy_percent": {"Si": 66, "S": 31}}, {"branches": 2, "range_cm-1": [516, 550], "kinetic_energy_percent": {"Si": 65, "S": 34}}], "zero_point_energy_meV_per_atom": 32.8, "vibrational_free_energy_meV_per_atom": {"50 K": 32, "100 K": 26, "200 K": 3, "298 K": -31, "600 K": -177, "1000 K": -428}, "vibrational_entropy_J_per_K_mol_atoms": {"50 K": 6.3, "100 K": 15.5, "200 K": 28.5, "298 K": 37.3, "600 K": 53.9, "1000 K": 66.5}, "isochoric_heat_capacity_J_per_K_mol_atoms": {"50 K": 9.8, "100 K": 16.3, "200 K": 21.1, "298 K": 22.9, "600 K": 24.4, "1000 K": 24.7}, "isochoric_specific_heat_at_298_K_J_per_g_K": 0.305, "mean_on_site_force_constant_N_per_m": {"Ba": 61, "Si": 284, "Se": 119, "S": 112}, "rms_displacement_along_one_axis_at_298_K_Å": {"Ba": 0.128, "Si": 0.108, "Se": 0.121, "S": 0.143}, "rms_displacement_along_one_axis_at_0_K_Å": {"Ba": 0.044, "Si": 0.049, "Se": 0.047, "S": 0.062}, "rms_displacement_by_axis_at_298_K_Å": {"Ba": {"a": 0.125, "b": 0.146, "c": 0.105}, "Si": {"a": 0.105, "b": 0.116, "c": 0.097}, "Se": {"a": 0.135, "b": 0.1, "c": 0.124}, "S": {"a": 0.116, "b": 0.191, "c": 0.099}}}, "ground_state": {"method": "r²SCAN+rVV10", "program": "dft", "energy_above_hull_meV_per_atom": 37, "magnetic_order": "none"}, "notes_on_the_results": {"notes": ["The zone's boundary is listed only where a wave doubles the cell. The softest mode there has 51% of its kinetic energy on S and 37% on Se. S moves furthest.", "The remaining notes are on the crystal's structure and ground state.", "The crystal lies 37 meV per atom above another structure of this formula, one from OQMD in space group P2_1/m too but with its atoms arranged differently."]}, "run_times": {"this_property": ["r²SCAN+rVV10 single point (14 atoms, 48 k-points): 22 s on 4 vCPUs (Intel Xeon).", "r²SCAN+rVV10 single point, 109 runs: from 7 s (14 atoms, 48 k-points) to 50 s (28 atoms, 24 k-points) on 16 vCPUs, summing to 45 min.", "r²SCAN DFPT permittivity and Born charges with their ground state (14 atoms, 48 k-points, further k-points of its own for the field's response): 2.3 min on 16 vCPUs (Intel Xeon).", "phonopy, phonon spectrum and thermal properties from given force constants (14 atoms): 4 s on 4 vCPUs (AMD EPYC).", "phonopy, phonon density of states from given force constants (14 atoms): 3 s on 4 vCPUs (AMD EPYC).", "phonopy, phonon dispersion from given force constants (14 atoms): 2 s on 4 vCPUs (AMD EPYC).", "Together these used 13 vCPU-hours."]}}